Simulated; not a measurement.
{"formula": "Pd5ZnIn4", "space_group": "P4/mmm", "property": "plasma frequency and Fermi velocity", "method": {"name": "r²SCAN", "program": "The DFT code and BoltzTraP2 26.3.1", "known_error": "In our tests on 28 metals, its plasma frequencies missed the measured ones by 13% in the median and were mostly too high, most of all in the magnets Fe and FeSn, at 1.7 and 2.6 times the measured."}, "notes": ["BoltzTraP2 interpolated the bands from 816 irreducible k-points. The sums over the Fermi surface are at 300 K, without spin–orbit coupling. The plasma frequency is Drude's, unscreened. All electrons are taken to have one mean free path λ, which isn't calculated. Correlations that make electrons heavier are left out."], "structure": {"cell": {"a": 3.199, "c": 16.347}, "sites": [["Pd", "1a", 0, 0, 0], ["Pd", "2g", 0, 0, 0.2072], ["Pd", "2g", 0, 0, 0.4119], ["Zn", "1d", 0.5, 0.5, 0.5], ["In", "2h", 0.5, 0.5, 0.1035], ["In", "2h", 0.5, 0.5, 0.3103]], "relaxed_in": "r²SCAN", "starting_structure": "a calculated one from the Alexandria database"}, "values": {"plasma_frequency_eV": 6.95, "rms_fermi_velocity_1e5_m_per_s": 9.84, "resistivity_times_mean_free_path_1e-16_ohm_m2": 10.2, "lowest_plasma_frequency_eV": 6.43, "highest_plasma_frequency_eV": 7.19, "resistivity_times_mean_free_path_along_best_axis_1e-16_ohm_m2": 9.32, "resistivity_times_mean_free_path_along_worst_axis_1e-16_ohm_m2": 12.7}, "ground_state": {"method": "r²SCAN", "program": "dft", "energy_above_hull_meV_per_atom": 21, "magnetic_order": "none"}, "notes_on_the_results": {"notes": ["The plasma frequency is 7.19 eV in the ab plane and 6.43 along c, with a root mean square of 6.95. On their own k-mesh, these sums have 0.32 states per eV and atom at the Fermi level.", "The resistivity times λ is 9.32 × 10⁻¹⁶ Ω m² in the ab plane and 12.7 along c, with a harmonic mean of 10.2."]}, "run_times": {"this_property": ["r²SCAN single point with band energies (10 atoms, 288 k-points, bands at 57 k-points): 13 s on 4 vCPUs (AMD EPYC).", "r²SCAN single point with band energies, 6 runs (10 atoms, 288 k-points): from 12 s (bands at 144 k-points) to 29 s (bands at 816 k-points) on 16 vCPUs (AMD EPYC), summing to 2.0 min.", "BoltzTraP2, band interpolation and Boltzmann transport, 4 runs (10 atoms, 8 bands): from 10 s (57 irreducible k-points) to 17 s (816 irreducible k-points) on 4 vCPUs (AMD EPYC), summing to 52 s.", "Together these used 36 vCPU-minutes."]}}